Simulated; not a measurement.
{"formula": "Sr3CaRh", "space_group": "C2/m", "property": "electric field gradients and quadrupole couplings", "method": {"name": "r²SCAN", "program": "dft", "known_error": "In our tests on 74 crystals, 83 quadrupole couplings of various elements lay typically 10% from the measured ones, and within 25% four times in five, though small ones can be far off."}, "notes": ["The gradients are for atoms at rest. Vzz is the tensor's principal value of largest size. A coupling is the size of eQVzz/h, for the isotope's tabulated quadrupole moment Q (Stone, IAEA, INDC(NDS)-0833, 2021). A site's number counts its element's sites in the structure's order."], "caution": "Some of these results are doubtful; see the notes after them.", "structure": {"cell": {"a": 12.841, "b": 9.652, "c": 8.882, "beta": 133.3}, "sites": [["Sr", "4i", 0.0506, 0, 0.3544], ["Sr", "8j", 0.2468, 0.2986, 0.7989], ["Ca", "4i", 0.455, 0, 0.7723], ["Rh", "4i", 0.2553, 0, 0.8678]], "relaxed_in": "r²SCAN", "starting_structure": "a calculated one from the Alexandria database"}, "values": {"sites": {"Sr1": {"Vzz_1e21_V_per_m2": -4.02, "asymmetry": 0.11, "isotope": "87Sr", "quadrupole_coupling_size_MHz": 29.7, "highest_NQR_line_MHz": 4.94}, "Sr2": {"Vzz_1e21_V_per_m2": -3.0, "asymmetry": 0.19, "isotope": "87Sr", "quadrupole_coupling_size_MHz": 22.1, "highest_NQR_line_MHz": 3.67}, "Ca": {"Vzz_1e21_V_per_m2": -1.91, "asymmetry": 0.41, "Vzz_axis": "at 36° to its shortest bond (to Rh)", "isotope": "43Ca", "quadrupole_coupling_size_MHz": 1.88, "highest_NQR_line_MHz": 0.396}, "Rh": {"Vzz_1e21_V_per_m2": -5.36, "asymmetry": 0.12}}}, "ground_state": {"method": "r²SCAN", "program": "dft", "energy_above_hull_meV_per_atom": 28, "magnetic_order": "none"}, "notes_on_the_results": {"notes": ["At Sr1, Sr2 and Rh, a coarser mesh of k-points may change the gradient by up to a quarter, or by 0.04 × 10²¹ V/m² where it is small."]}, "run_times": {"this_property": ["r²SCAN single point with electric field gradients, 2 runs (10 atoms): 27 s (500 k-points) and 32 s (10×10×10 k-mesh) on 16 vCPUs (AMD EPYC)."]}}